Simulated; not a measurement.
{"formula": "Fe2VGa", "space_group": "Fm-3m", "property": "shifts of the vibrations at Γ with pressure", "method": {"name": "harmonic modes at Γ, from force constants by displacements in r²SCAN, in cells with 2% less and more volume, with the shape and atoms relaxed, in the same magnetic order", "program": "The DFT code, with our own scripts for the modes and their slopes", "known_error": "In our only test on a metal, Sb, the slope was nearly twice the measured one, while in 14 insulators without moments, half of 62 measured slopes, all under 10 cm⁻¹ per GPa, were met within 0.4."}, "notes": ["A Grüneisen parameter is −d ln ν/d ln V, and a slope is that times the frequency over the bulk modulus, both at zero pressure and 0 K.", "In our tests on 20 non-magnetic metals in r²SCAN, 1.5 times the k-points along each axis changed the highest line's Grüneisen parameter by 3% or less in 18, and by 10 and 14% in the other two.", "The magnetic order lowers the symmetry, and so splits some lines. Their means are given.", "In our tests, two codes' Grüneisen parameters differed by up to 0.15 for lines above 170 cm⁻¹, and mostly by up to 0.4 for those from 90 to 150, and none under 90 was compared.", "The k-points can move a metal's low modes far: in our tests a denser mesh raised one by half in one metal, and made a large imaginary one real in another.", "The remaining notes are on the crystal's structure and ground state.", "r²SCAN puts the magnetic metals Cr, Fe and Co too low in energy beside many of their compounds, so one that has been made can seem unstable, most of all where that element is among its competing phases.", "r²SCAN can give a metal moments that are too large, or that the real one lacks, and can choose the wrong order."], "caution": "Some of these results are doubtful; see the notes after them.", "values": {"highest_mode_slope_cm-1_per_GPa": 2.6, "highest_mode_gruneisen_parameter": 1.59, "least_gruneisen_parameter_of_modes_from_50_cm-1": 1.59, "modes": [{"frequency_cm-1": 231, "symmetry": "T1u", "allowed_in": "infrared", "gruneisen_parameter": 1.76, "slope_cm-1_per_GPa": 2.6, "kinetic_energy_and_motion": "V 51%, Ga 48%"}, {"frequency_cm-1": 250, "symmetry": "T2g", "allowed_in": "Raman", "gruneisen_parameter": 1.8, "slope_cm-1_per_GPa": 2.8, "kinetic_energy_and_motion": "Fe 100%"}, {"frequency_cm-1": 264, "symmetry": "T1u", "allowed_in": "infrared", "gruneisen_parameter": 1.59, "slope_cm-1_per_GPa": 2.6, "kinetic_energy_and_motion": "Fe 51%, V 27%, Ga 22%"}], "bulk_modulus_GPa": 159}, "structure": {"cell": {"a": 5.794}, "sites": [["Fe", "8c", 0.25, 0.25, 0.25], ["V", "4a", 0, 0, 0], ["Ga", "4b", 0.5, 0.5, 0.5]], "relaxed_in": "r²SCAN", "starting_structure": "a calculated one from the Materials Project"}, "ground_state": {"method": "r²SCAN", "program": "dft", "energy_above_hull_meV_per_atom": 18, "magnetic_order": "antiferromagnetic"}, "notes_on_the_results": {"notes": ["If it's really a metal, free electrons largely hide the infrared lines.", "A separate calculation of its harmonic spectrum, by frozen waves, found no imaginary mode at its own wavevectors.", "The remaining notes are on the crystal's structure and ground state.", "In its magnetic order, a distortion strains the crystal by up to 0.8%, which is averaged out in the structure that is given."]}, "run_times": {"this_property": ["r²SCAN relaxation in a fixed cell, 5 runs (8 atoms, 864 k-points, spin-polarised, 1 step): 11 to 15 s each on 16 vCPUs (AMD EPYC), summing to 60 s.", "r²SCAN finite-difference Γ-point phonons with their ground state, 3 runs (8 atoms, 864 k-points, spin-polarised): 6.3 to 6.5 min each on 16 vCPUs (AMD EPYC), summing to 19 min.", "Together these used 5.4 vCPU-hours."]}}